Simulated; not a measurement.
{"formula": "CaGa2Al4", "space_group": "Cmmm", "property": "Bader charges", "method": {"name": "r²SCAN, with Bader's analysis of the density", "program": "our DFT code", "known_error": "In our tests on over 100 crystals, our DFT code's and VASP's mean charges of an element differed by 0.01 e in the median, and by about 0.3 e at most, in perchlorates, where our DFT code's match a calculation with all the electrons."}, "notes": ["A Bader charge is not an oxidation state: in a salt it's usually smaller, and in an alloy it also counts how the atoms share the space.", "Our own script averages the atoms' charges, and gives any maximum of the density on a bond between two like atoms of a non-metal or metalloid to those atoms.", "Electrons between the atoms, as in an electride, count as an atom's unless the density has a maximum there."], "values": {"mean_charges_e": {"Ca": 1.38, "Ga": -1.68, "Al": 0.5}, "mean_basin_volumes_Å3": {"Ca": 14.5, "Ga": 28.2, "Al": 15.1}}, "structure": {"cell": {"a": 4.185, "b": 15.249, "c": 4.114}, "sites": [["Ca", "2a", 0, 0, 0], ["Ga", "4j", 0, 0.4181, 0.5], ["Al", "4i", 0, 0.3103, 0], ["Al", "4j", 0, 0.184, 0.5]], "relaxed_in": "r²SCAN", "starting_structure": "a calculated one from the Alexandria database"}, "ground_state": {"method": "r²SCAN", "program": "our DFT code", "energy_above_hull_meV_per_atom": 61, "magnetic_order": "none"}, "run_times": {"this_property": ["Our DFT code, r²SCAN single point with Bader charges (7 atoms, 672 k-points): 35 s on 4 vCPUs (Intel Xeon)."]}}